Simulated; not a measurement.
{"material": "amorphous Sn₆₇Ga₂₈Si₅ oxide", "family": "amorphous oxide semiconductors", "design": {"base": "Sn", "second": "Ga", "second_percent": 28, "third": "Si", "third_percent": 5, "fourth": null, "fourth_percent": 0}, "nominal_atomic_percent": {"Ga": 9.79, "O": 65.03, "Si": 1.75, "Sn": 23.43}, "method": "One cell of this glass, which learned potentials quenched from the melt and DFT then relaxed. One cell's values scatter about the glass's. Springs kept the hot anions from pairing. So fast a quench leaves more disorder than a real glass has, and the composition may really crystallise or unmix. VASP then calculated the cells in r²SCAN+rVV10 at one k-point, without spin. A cell counts as relaxed if no force is over 0.15 eV/Å. A learned potential proposes how the ions follow a strain or a field, and directions in which it slides are pinned. That can leave one cell's modulus a fifth too high. The moduli are Voigt's averages, an upper bound. Neighbours are counted within 1.32 times the cation's usual distance to its three nearest anions, and their means are over the cations. The mean bond length averages each kind of bond's median. The formation energy is from the elements' crystals and molecules, whose runs had their own cutoff and k-meshes, with no correction. The electrons' responses are plain r²SCAN's. The spectrum is of independent electrons on a finer mesh, with the empty bands raised by HSE06's shift. Tauc's line is fitted where α is 30,000 to 200,000 per cm, and no gap is given where it ends well below the cells' lowest transitions. The index is at 633 nm, from ε∞ in a finite field, with that spectrum's dispersion.", "check_against_measurements": {"summary": "Against measurements on dense films and bulk glasses of oxides and oxynitrides, this method's mean error, and its root-mean-square error in a change, were: density 1% low and 5% (45 cases); Young's modulus 18% low and 21% (29 cases); index 1% high and 3% (34 cases); dielectric constant κ 3% low and 37% (76 cases); Tauc gap 13% low and 23% (31 cases, and 1 with no value). Over amorphous materials of all sorts, they were 1% high and 2% for 50 bond lengths, and 1% high and 13% for 53 coordination numbers. No formation energy or thermal conductivity was compared.", "properties": {"density": {"bar": "met", "least_change_taken_as_resolved": "12%"}, "Young's modulus": {"bar": "missed, with an error in a change of 21% (23% among films), against a bar of 11% and 64% for predicting no change", "least_change_taken_as_resolved": "26%"}, "refractive index": {"bar": "missed, with an error in a change of 4.1% among films, against a bar of 3.5% and 19% for predicting no change", "least_change_taken_as_resolved": "7%"}, "dielectric constant κ": {"bar": "missed, with an error in a change of 37% (45% among films), against a bar of 15% and 90% for predicting no change", "least_change_taken_as_resolved": "57%"}, "mean bond length": {"bar": "missed, with an error in a change of 2.7% among films, against a bar of 2% and 22% for predicting no change", "least_change_taken_as_resolved": "4%"}, "mean coordination number": {"bar": "missed, with an error in a change of 13% (15% among films), against a bar of 10% and 69% for predicting no change", "least_change_taken_as_resolved": "17%"}}}, "atoms_in_the_cell": {"Ga": 10, "O": 67, "Si": 2, "Sn": 24}, "density_g_per_cm3": 6.202, "youngs_modulus_gpa": 129.567, "mean_coordination": 5.611, "mean_bond_length_angstrom": 2.017, "formation_energy_ev_per_atom": -1.872, "bulk_modulus_gpa": 127.636, "shear_modulus_gpa": 48.68, "failures": [], "structure_from_the_learned_potential": {"cubic_cell_side_angstrom": 10.803, "positions_angstrom": {"Ga": [[8.239, 0.202, 1.937], [10.389, 2.996, 2.031], [2.73, 5.687, 9.609], [9.109, 8.237, 1.53], [0.022, 5.778, 0.034], [3.774, 9.578, 4.986], [9.07, 0.226, 9.761], [2.149, 1.097, 6.757], [6.068, 5.519, 2.978], [6.537, 0.864, 4.223]], "O": [[7.492, 0.452, 10.794], [2.59, 10.584, 2.032], [4.71, 8.757, 6.306], [5.427, 4.586, 7.044], [4.457, 0.435, 10.437], [10.35, 7.187, 8.193], [5.705, 9.452, 8.429], [5.19, 9.611, 1.291], [7.673, 7.661, 7.149], [8.507, 1.071, 8.246], [6.39, 1.113, 2.326], [8.489, 5.493, 8.623], [10.645, 1.112, 10.288], [5.238, 7.007, 4.049], [7.374, 5.744, 4.357], [9.565, 9.382, 9.063], [1.142, 4.747, 6.537], [4.313, 4.912, 2.821], [1.852, 9.653, 10.335], [3.128, 4.972, 5.049], [4.98, 2.7, 0.809], [3.457, 0.186, 7.918], [6.075, 6.747, 1.459], [7.549, 3.323, 7.238], [8.796, 9.902, 6.429], [7.218, 4.099, 2.561], [2.543, 8.299, 4.534], [5.536, 2.408, 8.646], [1.244, 6.249, 3.683], [9.633, 10.033, 1.035], [2.405, 2.587, 0.064], [7.384, 8.409, 10.412], [0.351, 10.337, 4.01], [2.851, 0.298, 5.192], [3.608, 2.609, 6.547], [4.266, 7.896, 10.321], [10.034, 3.241, 8.157], [6.09, 6.132, 9.627], [1.767, 1.994, 8.384], [1.172, 2.297, 5.002], [10.433, 7.999, 5.644], [1.69, 6.577, 0.113], [7.575, 3.588, 10.259], [0.373, 0.215, 6.754], [0.545, 1.417, 2.14], [7.609, 9.182, 2.128], [3.266, 4.053, 8.877], [3.318, 6.573, 8.071], [9.323, 5.327, 5.798], [10.011, 3.868, 3.632], [9.52, 7.583, 3.264], [10.543, 3.978, 0.479], [5.084, 10.213, 3.786], [8.342, 0.471, 3.855], [3.577, 2.025, 2.914], [9.463, 6.962, 0.21], [0.834, 8.625, 1.86], [4.003, 5.388, 0.252], [1.857, 8.753, 7.404], [3.693, 7.698, 2.194], [9.196, 2.233, 5.826], [6.523, 2.744, 4.773], [6.206, 0.536, 6.057], [7.149, 8.645, 4.709], [0.766, 4.976, 9.246], [1.588, 3.862, 2.56], [8.797, 2.024, 1.653]], "Si": [[8.855, 2.373, 7.447], [5.168, 6.55, 0.078]], "Sn": [[10.73, 9.088, 7.414], [4.443, 0.674, 1.675], [9.787, 0.361, 5.252], [10.3, 5.263, 7.579], [3.362, 3.676, 1.592], [1.12, 4.314, 4.52], [6.656, 4.439, 8.75], [3.67, 8.863, 8.07], [0.749, 10.638, 0.886], [3.662, 1.894, 9.213], [0.594, 8.231, 3.854], [2.56, 8.291, 0.763], [8.219, 3.927, 4.554], [3.298, 6.51, 3.76], [0.63, 2.909, 9.717], [6.069, 9.886, 10.318], [8.486, 7.474, 9.092], [5.624, 2.497, 6.618], [3.362, 4.717, 6.994], [1.894, 1.05, 3.604], [8.542, 7.226, 5.17], [6.997, 2.767, 1.089], [5.887, 8.515, 2.88], [6.733, 9.393, 6.584]]}}, "structure_relaxed_by_dft": {"cubic_cell_side_angstrom": 10.777, "positions_angstrom": {"Ga": [[8.223, 0.213, 1.941], [10.372, 2.999, 2.023], [2.73, 5.664, 9.589], [9.069, 8.217, 1.509], [0.033, 5.765, 0.036], [3.759, 9.538, 4.993], [9.036, 0.22, 9.752], [2.159, 1.066, 6.765], [6.058, 5.503, 2.969], [6.522, 0.864, 4.221]], "O": [[7.443, 0.487, 10.77], [2.582, 10.535, 2.016], [4.713, 8.716, 6.305], [5.41, 4.59, 7.018], [4.425, 0.416, 10.432], [10.358, 7.166, 8.194], [5.721, 9.433, 8.417], [5.175, 9.567, 1.303], [7.669, 7.637, 7.134], [8.464, 1.068, 8.231], [6.37, 1.116, 2.327], [8.477, 5.484, 8.596], [10.621, 1.115, 10.254], [5.213, 6.992, 4.038], [7.342, 5.723, 4.374], [9.544, 9.357, 9.036], [1.149, 4.725, 6.527], [4.303, 4.888, 2.809], [1.829, 9.63, 10.285], [3.112, 4.956, 5.024], [4.959, 2.686, 0.788], [3.477, 0.166, 7.912], [6.082, 6.744, 1.452], [7.53, 3.336, 7.212], [8.777, 9.886, 6.413], [7.205, 4.079, 2.552], [2.532, 8.269, 4.495], [5.535, 2.38, 8.625], [1.22, 6.223, 3.658], [9.593, 10.018, 0.985], [2.39, 2.58, 0.071], [7.397, 8.417, 10.409], [0.348, 10.297, 4.006], [2.839, 0.291, 5.184], [3.592, 2.601, 6.505], [4.26, 7.91, 10.28], [10.009, 3.233, 8.143], [6.09, 6.166, 9.58], [1.778, 1.987, 8.372], [1.128, 2.287, 4.975], [10.409, 7.974, 5.638], [1.698, 6.566, 0.129], [7.537, 3.624, 10.235], [0.377, 0.219, 6.759], [0.535, 1.399, 2.138], [7.596, 9.177, 2.143], [3.3, 4.036, 8.856], [3.317, 6.564, 8.056], [9.323, 5.311, 5.777], [9.973, 3.869, 3.621], [9.475, 7.542, 3.252], [10.505, 3.97, 0.464], [5.061, 10.2, 3.78], [8.334, 0.488, 3.854], [3.56, 2.009, 2.912], [9.436, 6.936, 0.203], [0.801, 8.606, 1.846], [4.02, 5.383, 0.242], [1.878, 8.756, 7.334], [3.679, 7.642, 2.16], [9.163, 2.233, 5.815], [6.497, 2.741, 4.765], [6.184, 0.534, 6.055], [7.127, 8.626, 4.704], [0.793, 4.96, 9.22], [1.571, 3.843, 2.542], [8.782, 2.027, 1.632]], "Si": [[8.823, 2.371, 7.437], [5.167, 6.561, 0.07]], "Sn": [[10.721, 9.061, 7.403], [4.435, 0.652, 1.694], [9.779, 0.374, 5.249], [10.284, 5.254, 7.561], [3.352, 3.656, 1.588], [1.096, 4.303, 4.508], [6.636, 4.458, 8.712], [3.676, 8.815, 8.07], [0.737, 10.618, 0.869], [3.668, 1.888, 9.212], [0.574, 8.199, 3.841], [2.543, 8.295, 0.769], [8.195, 3.909, 4.555], [3.279, 6.484, 3.736], [0.627, 2.898, 9.69], [6.049, 9.864, 10.307], [8.47, 7.457, 9.076], [5.601, 2.488, 6.606], [3.346, 4.703, 6.969], [1.882, 1.037, 3.599], [8.519, 7.205, 5.161], [6.979, 2.754, 1.071], [5.884, 8.501, 2.893], [6.726, 9.375, 6.58]]}}, "run_times": ["melt and quench on the learned potential PET-MAD-S 1.6 (with VASP's single points, to correct its pressure), 6 runs (100 to 103 atoms): 2,053 to 8,340 s each on 16 vCPUs (AMD EPYC, Intel Xeon).", "r²SCAN+rVV10 relaxation in VASP, 6 runs (100 to 103 atoms): 629 to 7,007 s each on 16 vCPUs (AMD EPYC, Intel Xeon).", "r²SCAN response to a field in VASP, 4 runs (100 to 103 atoms): 2,694 to 4,441 s each on 16 vCPUs (AMD EPYC).", "r²SCAN+rVV10 force constants in VASP, 4 runs (100 to 103 atoms): 1,964 to 3,428 s each on 16 vCPUs (AMD EPYC).", "r²SCAN+rVV10 elastic constants in VASP, 6 runs (100 to 103 atoms): 2,024 to 3,026 s each on 16 vCPUs (AMD EPYC, Intel Xeon).", "HSE06 levels in VASP, 4 runs (100 to 103 atoms): 318 to 573 s each on 16 vCPUs (AMD EPYC, Intel Xeon).", "r²SCAN optical spectrum in VASP, 4 runs (100 to 103 atoms): 1,245 to 3,227 s each on 16 vCPUs (AMD EPYC, Intel Xeon)."]}